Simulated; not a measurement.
{"formula": "CdZn7Se8", "space_group": "F-43m", "property": "doping limits", "method": {"name": "r²SCAN supercells of the charged native defects, at one k-point, corrected for their size, and set against HSE06's band edges", "program": "VASP 6.6.1, with our DFT code for the band edges and the permittivity, and pydefect 0.10.1 for the correction", "known_error": "Where two crystals' limits differed by 0.75 eV or more, the one with the lower value had reached the higher measured carrier density in 26 of 26 p-type pairs, mostly against three oxides, and 36 of 47 n-type ones, and in wide gaps the limits can be too hopeful by 0.7 eV or more."}, "notes": ["The limits are from vacancies of Cd, Zn and Se; interstitial Cd, Zn and Se; the antisites Se on Cd, Se on Zn, Cd on Se and Zn on Se. Net charges are in brackets, with any spin. With its electrons paired, each is taken at its usual charges, or, if it has none, at growing charges of both signs, up to one that is too great for it, and beyond 4 only as far as its ions' full charges lead. Unpaired electrons are tried where one of those states has a level for them. A listed state needn't be the defect's stable one anywhere in the gap, and at a high charge may include carriers that the host traps beside it. The supercell has 64 atoms, and its images lie 11.5 Å apart. There, at one mean-value k-point, away from Γ, VASP relaxed 67 defect structures with PBEsol, and then, with r²SCAN, each defect's best at each charge that it held. A relaxation stops, often at its first step in the second functional, once it is predicted to gain under 4 meV more in the first or 8 meV in the second, and that gain is counted. One that runs out of steps may have up to 50 meV left. The size correction (after Kumagai and Oba) uses a static permittivity of 9.6.", "A limit is the Fermi level at which the first of these native defects costs nothing, and says nothing of whether a dopant dissolves or is shallow.", "The remaining notes are on the crystal's structure and ground state.", "The gap in r²SCAN is typically 20 to 30% too narrow, by our tests."], "caution": "Some of these results are doubtful; see the notes after them.", "values": {"host_band_gap_eV": 2.21, "p_type_limit_above_valence_band_eV": -0.32, "n_type_limit_below_conduction_band_eV": -0.16, "growth_for_these_limits": "the best for each doping"}, "structure": {"cell": {"a": 11.452}, "sites": [["Cd", "4a", 0, 0, 0], ["Zn", "4b", 0.5, 0.5, 0.5], ["Zn", "24g", 0.0007, 0.25, 0.25], ["Se", "16e", 0.3749, 0.3749, 0.3749], ["Se", "16e", 0.8692, 0.8692, 0.8692]], "relaxed_in": "r²SCAN", "starting_structure": "an ordered model of a disordered alloy, made by putting other elements into a structure from the Materials Project or the Crystallography Open Database and relaxing it with the learned potential PET-OMat"}, "ground_state": {"method": "r²SCAN", "program": "our DFT code", "energy_above_hull_meV_per_atom": 12, "magnetic_order": "none"}, "notes_on_the_results": {"notes": ["Aligned by the mean electrostatic potential, HSE06's valence-band top lies 0.32 eV below r²SCAN's, and its conduction-band bottom 0.22 eV above r²SCAN's, whose gap is 1.67 eV with the supercell's settings. The chemical potentials are bounded by the crystal's competing phases, calculated in our DFT code with r²SCAN at 0 K. Any lower form of its own formula is ignored. These energies put the crystal 12 meV per atom above its competing phases of other formulas, which is within the functional's error, so it is taken as level with them, which narrows the chemical potentials' range or fixes them.", "p-type limit: −0.32 eV, counted from the valence-band top into the gap, and so inside the band. Only with the Fermi level there would interstitial Zn (2+) and Se on Cd (2+) cost nothing. This is with chemical potentials, counted from the elements at 0 K, of −1.46 eV for Cd, −1.63 eV for Zn and −0.07 eV for Se, in equilibrium with solid CdSe from the Materials Project and solid ZnSe from the Materials Project.", "In that growth, with the Fermi level at the valence-band top, the formation energies, in the order in which the donors would pin it, are 0.65 eV for interstitial Zn (2+), 0.65 eV for Se on Cd (2+), 1.00 eV for the Se vacancy (2+), 1.03 eV for Se on Zn (2+), 1.20 eV for interstitial Cd (2+), 3.25 eV for Zn on Se (4+), 3.49 eV for Cd on Se (4+), 2.97 eV for Cd on Se (3+, spin 1/2), 1.06 eV for Se on Cd (+, spin 1/2), 3.34 eV for Zn on Se (3+, spin 1/2), 2.36 eV for Cd on Se (2+), 1.26 eV for Se on Zn (+, spin 1/2), 3.02 eV for Zn on Se (2+), 3.92 eV for Cd on Se (+, spin 1/2) and 4.30 eV for Zn on Se (+, spin 1/2). Where a defect costs more at a greater charge, by these energies it never takes that charge with the Fermi level in the gap. Interstitial Zn (2+) has 4 Se at 2.43 Å.", "n-type limit: −0.16 eV, counted from the conduction-band bottom into the gap, and so inside the band. Only with the Fermi level there would the Cd vacancy (2−) cost nothing. By HSE06's edges that is too near the edge to tell whether n-type doping is hindered. This is with chemical potentials, counted from the elements at 0 K, of 0.00 eV for Cd, −0.17 eV for Zn and −1.53 eV for Se, in equilibrium with elemental Cd, solid CdSe from the Materials Project and solid ZnSe from the Materials Project.", "In that growth, with the Fermi level at the conduction-band bottom, the formation energies, in the order in which the acceptors would pin it, are 0.32 eV for the Cd vacancy (2−), 0.40 eV for the Zn vacancy (2−), 1.75 eV for the Se vacancy (2−), 5.60 eV for Zn on Se (4−), 5.86 eV for Cd on Se (4−), 3.08 eV for Zn on Se (2−), 4.70 eV for Zn on Se (3−, spin 1/2), 4.96 eV for Cd on Se (3−, spin 1/2), 1.66 eV for the Se vacancy (−, spin 1/2), 3.36 eV for Cd on Se (2−), 2.00 eV for the Cd vacancy (−, spin 1/2), 4.59 eV for interstitial Se (2−), 2.81 eV for Zn on Se (−, spin 1/2), 2.99 eV for Cd on Se (−, spin 1/2) and 4.78 eV for interstitial Se (−, spin 1/2). Where a defect costs more at a greater charge, by these energies it never takes that charge with the Fermi level in the gap. Around the Cd vacancy (2−), its 4 nearest Se (at first 2.60 Å away) move about 0.3 Å inwards.", "Se on Cd (4+), Se on Cd (3+), Se on Zn (4+), Se on Zn (3+) and the Zn vacancy (−) are left out, since each doesn't hold that charge here, and takes electrons from the valence band or from distant atoms. Whether a defect holds a charge was tested only in PBEsol or r²SCAN, so a state that is left out might be held with the Fermi level between r²SCAN's band edge and HSE06's. The p-type limit lies beyond r²SCAN's own band edge, so such a state could pin the Fermi level sooner. A hole or an electron in a wide orbital that is made of a band's own states is taken to move with that band's edge from r²SCAN to HSE06. The formation energies above include that change, which is 0.32 eV for the Cd vacancy (−, spin 1/2), 0.22 eV for Cd on Se (3−, spin 1/2) and 0.22 eV for Zn on Se (3−, spin 1/2)."]}, "run_times": {"this_property": ["Our DFT code, r²SCAN single point (16 atoms, 3×3×3 k-mesh): 6 s on 4 vCPUs (AMD EPYC).", "Our DFT code, HSE06 single point (16 atoms, 3×3×3 k-mesh): 28 s on 16 vCPUs (AMD EPYC).", "Our DFT code, r²SCAN single point with band energies (16 atoms, 4×4×4 k-mesh, bands at 4 k-points): 8 s on 4 vCPUs (AMD EPYC).", "Our DFT code, r²SCAN DFPT Γ-point phonons, permittivity and Born charges with their ground state (16 atoms, 4×4×4 k-mesh, 4×4×4 k-mesh for the density and further k-points of its own for the field's response): 78 s on 16 vCPUs (AMD EPYC).", "pydefect, finite-size charge corrections, 97 runs: 2 to 4 s each on 4 vCPUs, summing to 4.0 min.", "Its runs, timed or not, include those on the perfect crystal, and any on an element, but not those behind its hull of competing phases."]}}